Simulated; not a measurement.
{"formula": "SiS2", "space_group": "P2_1/c", "property": "electric field gradients and quadrupole couplings", "method": {"name": "r²SCAN+rVV10", "program": "dft", "known_error": "In our tests on 74 crystals, 83 quadrupole couplings of various elements lay typically 10% from the measured ones, and within 25% four times in five, though small ones can be far off."}, "notes": ["The gradients are for atoms at rest. Vzz is the tensor's principal value of largest size. A coupling is the size of eQVzz/h, for the isotope's tabulated quadrupole moment Q (Stone, IAEA, INDC(NDS)-0833, 2021). A site's number counts its element's sites in the structure's order.", "The remaining notes are on the crystal's structure and ground state.", "A crystal with this formula and space group has been made, but this one began from another, predicted structure, and needn't have the same arrangement of atoms.", "The gap in r²SCAN+rVV10 is typically 20 to 30% too narrow, by our tests."], "caution": "Some of these results are doubtful; see the notes after them.", "values": {"sites": {"Si1": {"Vzz_1e21_V_per_m2": 0.65, "asymmetry": 0.87}, "Si2": {"Vzz_1e21_V_per_m2": 0.61, "asymmetry": 0.37}, "S1": {"Vzz_1e21_V_per_m2": -12.3, "asymmetry": 0.69, "Vzz_axis": "at 89° to its shortest bond (to Si)", "isotope": "33S", "quadrupole_coupling_size_MHz": 20.6, "highest_NQR_line_MHz": 11.1}, "S2": {"Vzz_1e21_V_per_m2": -12.4, "asymmetry": 0.66, "Vzz_axis": "at 89° to its shortest bond (to Si)", "isotope": "33S", "quadrupole_coupling_size_MHz": 20.8, "highest_NQR_line_MHz": 11.1}, "S3": {"Vzz_1e21_V_per_m2": -13.5, "asymmetry": 0.77, "Vzz_axis": "at 90° to its shortest bond (to Si)", "isotope": "33S", "quadrupole_coupling_size_MHz": 22.6, "highest_NQR_line_MHz": 12.4}, "S4": {"Vzz_1e21_V_per_m2": -12.8, "asymmetry": 0.62, "Vzz_axis": "at 89° to its shortest bond (to Si)", "isotope": "33S", "quadrupole_coupling_size_MHz": 21.6, "highest_NQR_line_MHz": 11.4}}}, "structure": {"cell": {"a": 6.073, "b": 16.091, "c": 5.876, "beta": 101.71}, "sites": [["Si", "4e", 0.1227, 0.0642, 0.1226], ["Si", "4e", 0.365, 0.1947, 0.3569], ["S", "4e", 0.0074, 0.047, 0.758], ["S", "4e", -0.0112, 0.6797, 0.2608], ["S", "4e", 0.4905, 0.1953, 0.7248], ["S", "4e", 0.4764, 0.0787, 0.2447]], "relaxed_in": "r²SCAN+rVV10", "starting_structure": "a guess, made by putting other elements into another crystal's structure, and relaxing or resizing it with learned potentials"}, "ground_state": {"method": "r²SCAN+rVV10", "program": "dft", "energy_above_hull_meV_per_atom": 0, "magnetic_order": "none"}, "notes_on_the_results": {"notes": ["By Löwdin's projections, S2's p orbital along the axis of Vzz holds 1.75 electrons, and the two across it 1.39 each on average; S3's p orbital along the axis of Vzz holds 1.78 electrons, and the two across it 1.39 each on average; S4's p orbital along the axis of Vzz holds 1.76 electrons, and the two across it 1.39 each on average. These counts move charge from anions to cations, so they compare only between sites with like neighbours, and to about 0.03 electron. In our tests such counts followed large changes of a gradient, but not always those of about 10%.", "Where the asymmetry is near 1, Vzz's sign and axis say little."]}, "run_times": {"this_property": ["r²SCAN+rVV10 single point with electric field gradients (24 atoms, 72 k-points): 13 s on 16 vCPUs (AMD EPYC).", "r²SCAN+rVV10 single point (24 atoms, 72 k-points): 17 s on 16 vCPUs (AMD EPYC).", "Together these used 8.0 vCPU-minutes."]}}